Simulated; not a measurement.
{"formula": "BaSnF6", "space_group": "R-3", "property": "point defect", "of": {"defect": "K on Ba's site"}, "method": {"name": "r²SCAN supercell at one k-point, searched from several starting structures in PBEsol, relaxed in VASP, given its energies by single points in our DFT code, corrected for its size, and set against HSE06's band edges", "program": "VASP 6.6.1 for the supercells' structures, with our DFT code for their energies, our DFT code for the band edges and the permittivity, and pydefect 0.10.1 for the correction", "known_error": "Twenty-four acceptors' levels were 0.26 eV from measured ones on average, and mostly too deep, and localised holes were up to 0.8 eV too deep; formation energies were 0.5 eV off for Schottky and Frenkel pairs, nearly all in halides, and a like calculation of neutral oxygen vacancies was 0.8 eV off. All those tests but the oxygen vacancies' had VASP's energies for the supercells, and not our DFT code's. The cells weren't relaxed again in our DFT code, which would usually change the energies only slightly. A capture's relaxation and emission peak are more sensitive to that."}, "notes": ["Charges from +1 to −1 were calculated, in a supercell of 64 atoms whose images lie 9.9 Å apart. There, at one mean-value k-point, away from Γ, VASP relaxed ten defect structures with PBEsol, and then, with r²SCAN, the best at each charge that the defect held. A relaxation stops, often at its first step in the second functional, once it is predicted to gain under 4 meV more in the first or 8 meV in the second, and that gain is counted. One that runs out of steps may have up to 50 meV left. The size correction (after Kumagai and Oba) uses a static permittivity of 8.5 to 8.6 by axis.", "The remaining notes are on the crystal's structure and ground state.", "The gap of a halide in r²SCAN is typically 25 to 35% too narrow, by our tests."], "caution": "Some of these results are doubtful; see the notes after them.", "values": {"host_band_gap_eV": 7.85, "stable_charges": [0, -1], "further_charges_may_be_stable": true, "transition_levels": [{"charges": "0/-1", "above_valence_band_eV": 2.26, "below_conduction_band_eV": 5.59, "kind": "hole localised at the defect"}], "formation_energy_with_fermi_level_at_valence_band_top_eV": {"+1": null, "0": 1.15, "-1": 3.41}, "formation_energy_with_fermi_level_in_mid_gap_eV": -0.51, "growth_for_these_energies": {"favours_the_defect": "most", "chemical_potentials_from_elements_at_0_K_eV": {"K": -5.95, "Ba": -11.67}, "in_equilibrium_with": ["F₂ gas at 1000 K and 1 bar", "solid KSnF₅ from our own calculations"]}, "unpaired_electrons": {"0": 1, "-1": 0}, "capture_of_a_carrier": {"charge_before": 0, "captures": "electron", "zero_phonon_line_eV": 5.59, "relaxation_energy_eV": 2.77, "mean_phonon_energy_meV": 48, "huang_rhys_factor": 58.1, "classical_barrier_to_nonradiative_capture_eV": 0.72, "emission_peak_if_radiative_eV": 2.82, "emission_width_at_300_K_eV": 1.0}}, "structure": {"cell": {"a": 7.407, "c": 7.383}, "sites": [["Ba", "3a", 0, 0, 0], ["Sn", "3b", 0, 0, 0.5], ["F", "18f", 0.0669, 0.2346, 0.6657]], "relaxed_in": "r²SCAN", "starting_structure": "a calculated one from the Materials Project"}, "ground_state": {"method": "r²SCAN", "program": "our DFT code", "energy_above_hull_meV_per_atom": 0, "magnetic_order": "none"}, "notes_on_the_results": {"notes": ["Aligned by the mean electrostatic potential, HSE06's valence-band top lies 1.13 eV below r²SCAN's, and its conduction-band bottom 0.34 eV above r²SCAN's, whose gap is 6.38 eV with the supercell's settings. These values leave out spin–orbit coupling, which hardly changes the ground state's gap. Unless it is said below, a deep level stays put while those edges move, so its depth changes by that edge's shift.", "The formation energies and levels are from single points in our DFT code with r²SCAN, at the same k-point, on the structures that VASP relaxed: the perfect cell's and the defect's at charges of +1 and −1, and also as the trapped hole distorts it. The elements' energies are our DFT code's too, as the chemical potentials are. The structures, the spins, the orbitals that decide which states count and the relaxation that follows a capture are VASP's. So are r²SCAN's own gap and band edges above, and the energy by which the perfect crystal traps a carrier, which therefore compares only roughly with the energies here.", "At the level (0/−1) the hole is localised on a pair of F that were 2.77 Å apart. Its energy is taken from the orbital that it empties, in the distorted cell with that orbital filled, since r²SCAN would spread it out, and moves with the valence-band top from r²SCAN to HSE06. It isn't known whether the defect can turn positive, since no starting structure put a second hole into the first one's distortion.", "At a charge of −1, it has 12 F at 2.84 to 3.03 Å, where Ba had 12 F at 2.80 to 2.92 Å. At a charge of 0 the defect has the localised hole. It is shared by two F, which close from 2.77 to 2.01 Å and hold 54% and 44% of its orbital.", "At a charge of +1 it or the atoms near it can rearrange, but the best such structure that was found didn't come out stable: it has 9 F at 2.55 to 2.89 Å, where Ba had 12 F at 2.80 to 2.92 Å (of which 3 F are now 3.17 to 3.26 Å away), and lies 0.4 Å off the site, and one F atom has moved 0.9 Å off its site, and two F have formed a bond of 1.42 Å.", "At a charge of 0 the defect can capture an electron from the conduction-band bottom, which frees 5.59 eV. The atoms then move, by 5.4 amu^½ Å in mass-weighted distance, and give 2.77 eV to phonons, so the emission peaks at 2.82 eV. Of that relaxation, 0.61 eV is the correction for the cell's size, mostly for the ions' polarisation beyond it. The motion and its forces are only those within the cell. By the forces that set off that motion, the phonons' mean energy is 48 meV, and so the Huang–Rhys factor is 58. That makes the band 0.86 eV wide at half its height in the cold, and 1.00 eV at 300 K. The two states' parabolas cross 0.72 eV up, which is the classical barrier to capture without light. Any error in HSE06's gap passes into these energies. Stiff modes rule the phonons' mean energy, so the Huang–Rhys factor is a lower bound. The electron is taken from its band's edge, though by this method it first traps itself in this crystal, by 1.26 eV, which would lower the zero-phonon line by as much. In our tests in GaN, this method's emission peaks were 0.15 to 0.9 eV too low.", "By this method a hole also traps itself in the perfect crystal, by 1.67 eV, so no more than the rest of its depth binds it to the defect.", "F₂ is taken as no richer than at 1000 K and 1 bar, and all else is at 0 K. With the Fermi level less than 4.44 eV below the conduction-band bottom its energy is below zero, so it would form until it had pushed the Fermi level back.", "Only the nearest neighbours are listed, so longer bonds may be left out. HSE06 often makes so wide a gap too narrow, by a few tenths of an eV or, in the widest, by over 2 eV, so levels may lie further from one edge or both than is given, and one just inside the true gap may be missed. The edges' error also passes into the formation energies of charged states, and of those with a shallow or localised carrier.", "At one or more charges, the potentials at the distant atoms, on which the correction for the supercell's size is aligned, disagree among themselves. So that correction is unusually uncertain there, and the values that it's likeliest to spoil aren't given.", "With two or more holes, this defect may have a lower structure than the search found, since the atoms around it can then bond or move in more ways than were tried. So the values that this is likeliest to change aren't given, and the others are for the structures that were found."]}, "run_times": {"this_property": ["Our DFT code, r²SCAN single point, 5 runs: from 6 s (8 atoms, 81 k-points) to 36 s (64 atoms, 1 k-point, charged cell) on 4 vCPUs, summing to 2.3 min.", "Our DFT code, HSE06 single point (8 atoms, 54 k-points): 15 s on 16 vCPUs (AMD EPYC).", "Our DFT code, r²SCAN single point with band energies, 2 runs (8 atoms, 160 k-points): 7 s (bands at 4 k-points) and 14 s (bands at 18 k-points) on 4 vCPUs.", "Our DFT code, r²SCAN DFPT Γ-point phonons, permittivity and Born charges with their ground state (8 atoms, 81 k-points, further k-points of its own for the field's response): 13 s on 16 vCPUs (AMD EPYC).", "pydefect, finite-size charge corrections, 17 runs: 2 to 5 s each on 4 vCPUs, summing to 47 s.", "Its runs, timed or not, include those on the perfect crystal, and any on an element, but not those behind its hull of competing phases."]}}